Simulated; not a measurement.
{"material": "monolayer PbI₂ on 1T-TaSe₂", "family": "contacts to monolayer semiconductors", "design": {"channel": "PbI2", "contact": "1T-TaSe2", "face": null}, "system": "monolayer PbI₂ on 1T-TaSe₂", "channel": "PbI₂", "contact": "1T-TaSe₂", "contact_structure": "1T", "contact_face": "(0001)", "method": "One unstrained sheet on a slab of the contact, relaxed in r²SCAN+rVV10 by our DFT code, with 0.1 eV of Gaussian smearing, from a structure that the learned potential PET-MAD had chosen and relaxed. The Fermi level and the electrostatic potential are from r²SCAN+rVV10 single points in our DFT code. The work of separation is from r²SCAN+rVV10 single points on the whole and its two parts, in our DFT code. The free sheet's HSE06 band edges, from our DFT code, with spin–orbit shifts from HSE06 runs with and without the coupling in our DFT code, are placed by the electrostatic potential at the sheet's innermost atoms. The values are the cells' weighted mean. The contact's top face has distorted and its underside hasn't, so the change in the vacuum level is counted from that top face, with the sheet removed and the contact's atoms left in place. That face's work function is from a single point on each bare slab, in r²SCAN+rVV10 in our DFT code, and wasn't checked against experiment. The check against measurements used spin–orbit shifts from r²SCAN+rVV10 in VASP, and wasn't repeated with the shifts that are used here.", "check_against_measurements": {"summary": "Against published spectra of 18 monolayers on clean conductors (such as those of Bruix et al.), hole barriers were 0.20 eV off (root mean square, and 0.64 at worst), and the change from one channel to another 0.13 eV off, while three monolayer transistors' electron barriers (Xing et al. and Liu et al.) were 0.16 to 0.63 eV under the calculated ones. The change from one contact to another is much less sure: in those spectra it was 0.23 eV off, no better than predicting no change (0.20), and in devices, mostly of thicker flakes that were calculated as one sheet, it was 0.34 eV off against 0.42, a gain that rests on one laboratory's series, with only 5 of 14 large calculated changes measured at half their size or more. One more measured contact gave no result, as its relaxation didn't settle. A later comparison, with one spectrum each of MoSSe, WSSe, PtTe₂, phosphorene, arsenene and PbI₂ (such as that of Sakano et al.), was worse: their hole barriers were 0.38 eV off (0.73 for phosphorene), and a change of channel 0.41 eV, against 0.73 for predicting none. Beyond those, only the dichalcogenides of Mo and W, PtSe₂, InSe and GaSe were compared. The other properties, the metallic compounds and most of the other contacts weren't.", "properties": {"electron barrier": {"bar": "missed, with an error of 0.23 eV in a change of contact in spectra, against 0.20 for predicting no change, though it met the bar in devices and, over all the spectra, for a change of channel", "least_change_taken_as_resolved": "0.45 eV"}, "hole barrier": {"bar": "missed, with an error of 0.23 eV in a change of contact in spectra, against 0.20 for predicting no change, though it met the bar in devices and, over all the spectra, for a change of channel", "least_change_taken_as_resolved": "0.45 eV"}}, "failed": {"a barrier's change between two contacts, against spectra": "an error in a change of 0.23 eV, against a bar of 0.40 and 0.20 for predicting no change, though it beat that against devices"}}, "limits": "This is an ideal, clean and static contact to an undoped sheet, unlike a metal that is evaporated straight onto one. The free sheet's edges are moved rigidly, which leaves out the contact's screening of the gap and the mixing of their states. Barriers read from transistors can be far lower. Only pure Fe, Co and Ni have spin, and no charge density wave is looked for, though a contact's free top layer can relax into one. The sheet can shift one thin slab's work function by up to about 0.3 eV.", "definitions": "The electron barrier is the sheet's conduction edge less the Fermi level, and the hole barrier the Fermi level less its valence edge. The spacing is between the two facing planes of atoms. The work of separation parts the two without letting either relax.", "free_sheet": {"structure": "1T", "lattice_A": [4.556, 4.556], "ionisation_energy_eV": 6.732, "electron_affinity_eV": 4.278}, "values": {"electron_barrier_eV": 0.643, "hole_barrier_eV": 1.811, "work_function_of_slab_underside_eV": 4.823, "work_function_of_bare_top_face_eV": 4.996, "vacuum_level_change_on_adding_sheet_eV": -0.082, "rigid_work_of_separation_J_per_m2": 0.202, "spacing_between_outer_planes_A": 3.533}, "cells": [{"contact_thickness": "2 layers", "contact_strains": [-0.0019, -0.0019], "area_A2": 125.82, "weight": 1, "values": {"electron_barrier_eV": 0.643, "hole_barrier_eV": 1.811, "work_function_of_slab_underside_eV": 4.823, "work_function_of_bare_top_face_eV": 4.996, "vacuum_level_change_on_adding_sheet_eV": -0.082, "rigid_work_of_separation_J_per_m2": 0.202, "spacing_between_outer_planes_A": 3.533}, "largest_force_eV_per_A": 0.031, "structure_from_learned_potential": {"cell_A": [[-2.278, 11.836, 0.0], [-9.111, -7.891, 0.0], [0.0, 0.0, 31.044]], "symbols": ["I", "Pb", "I", "I", "Pb", "I", "I", "Pb", "I", "I", "Pb", "I", "I", "Pb", "I", "I", "Pb", "I", "I", "Pb", "I", "Se", "Se", "Se", "Se", "Se", "Se", "Se", "Se", "Se", "Se", "Se", "Se", "Ta", "Ta", "Ta", "Ta", "Ta", "Ta", "Ta", "Ta", "Ta", "Ta", "Ta", "Ta", "Se", "Se", "Se", "Se", "Se", "Se", "Se", "Se", "Se", "Se", "Se", "Se", "Se", "Se", "Se", "Se", "Se", "Se", "Se", "Se", "Se", "Se", "Se", "Se", "Ta", "Ta", "Ta", "Ta", "Ta", "Ta", "Ta", "Ta", "Ta", "Ta", "Ta", "Ta", "Se", "Se", "Se", "Se", "Se", "Se", "Se", "Se", "Se", "Se", "Se", "Se"], "positions_A": [[-14.438, -0.893, 24.008], [-14.436, 1.733, 22.114], [-12.129, 0.387, 20.272], [-16.7, 3.024, 24.027], [-16.697, 5.678, 22.156], [-14.428, 4.393, 20.241], [-12.168, 3.031, 24.024], [-12.148, 5.668, 22.136], [-9.875, 4.346, 20.232], [-14.412, 6.982, 24.044], [-14.432, 9.605, 22.143], [-12.154, 8.286, 20.249], [-7.595, 3.054, 24.033], [-7.609, 5.67, 22.121], [-5.34, 4.338, 20.255], [-9.873, 6.979, 24.034], [-9.878, 9.608, 22.144], [-7.621, 8.313, 20.24], [-12.166, 10.932, 24.03], [-12.15, 13.566, 22.144], [-9.856, 12.25, 20.29], [-0.042, 0.022, 16.595], [-1.028, 6.004, 16.772], [-2.311, 2.675, 16.736], [-3.438, -0.752, 16.672], [-4.52, -3.983, 16.571], [-3.27, 8.524, 16.648], [-4.486, 5.226, 16.7], [-5.701, 1.953, 16.94], [-6.775, -1.225, 16.903], [-7.952, -4.443, 16.752], [-8.04, 4.598, 16.69], [-9.022, 1.365, 16.891], [-2.231, 0.742, 15.126], [-2.835, 6.427, 15.068], [-4.375, 3.098, 15.118], [-5.417, 0.117, 15.109], [-6.468, -2.922, 15.088], [-2.831, -2.848, 15.049], [-6.404, 5.581, 15.123], [-7.471, 2.509, 15.117], [-8.496, -0.458, 15.113], [-0.816, 4.076, 15.107], [-7.791, -6.304, 15.111], [-1.534, 9.817, 15.07], [-1.449, -1.296, 13.58], [-2.7, 4.518, 13.44], [-3.876, 1.296, 13.332], [-4.847, -1.926, 13.504], [-6.059, -5.194, 13.614], [-4.887, 7.099, 13.47], [-6.093, 3.867, 13.339], [-7.171, 0.697, 13.294], [-8.353, -2.548, 13.472], [-0.497, 2.011, 13.482], [-9.417, 3.398, 13.526], [-1.423, 7.881, 13.462], [0.0, 0.0, 10.268], [-1.139, 5.918, 10.268], [-2.278, 2.63, 10.268], [-3.417, -0.658, 10.268], [-4.556, -3.945, 10.268], [-3.417, 8.548, 10.268], [-4.556, 5.26, 10.268], [-5.695, 1.973, 10.268], [-6.834, -1.315, 10.268], [-7.972, -4.603, 10.268], [-7.972, 4.603, 10.268], [-9.112, 1.315, 10.268], [-1.898, 0.658, 8.635], [-3.037, 6.576, 8.635], [-4.176, 3.288, 8.635], [-5.315, 0.0, 8.635], [-6.454, -3.288, 8.635], [-3.037, -2.63, 8.635], [-6.454, 5.918, 8.635], [-7.593, 2.63, 8.635], [-8.732, -0.658, 8.635], [-0.759, 3.945, 8.635], [-7.593, -6.576, 8.635], [-1.898, 9.863, 8.635], [-1.519, -1.315, 7.0], [-2.658, 4.603, 7.0], [-3.796, 1.315, 7.0], [-4.935, -1.973, 7.0], [-6.074, -5.26, 7.0], [-4.935, 7.233, 7.0], [-6.074, 3.945, 7.0], [-7.213, 0.658, 7.0], [-8.352, -2.63, 7.0], [-0.38, 1.973, 7.0], [-9.491, 3.288, 7.0], [-1.519, 7.891, 7.0]]}, "structure_after_dft": {"cell_A": [[-2.278, 11.836, 0.0], [-9.111, -7.891, 0.0], [0.0, 0.0, 31.044]], "symbols": ["I", "Pb", "I", "I", "Pb", "I", "I", "Pb", "I", "I", "Pb", "I", "I", "Pb", "I", "I", "Pb", "I", "I", "Pb", "I", "Se", "Se", "Se", "Se", "Se", "Se", "Se", "Se", "Se", "Se", "Se", "Se", "Ta", "Ta", "Ta", "Ta", "Ta", "Ta", "Ta", "Ta", "Ta", "Ta", "Ta", "Ta", "Se", "Se", "Se", "Se", "Se", "Se", "Se", "Se", "Se", "Se", "Se", "Se", "Se", "Se", "Se", "Se", "Se", "Se", "Se", "Se", "Se", "Se", "Se", "Se", "Ta", "Ta", "Ta", "Ta", "Ta", "Ta", "Ta", "Ta", "Ta", "Ta", "Ta", "Ta", "Se", "Se", "Se", "Se", "Se", "Se", "Se", "Se", "Se", "Se", "Se", "Se"], "positions_A": [[-14.466, -0.891, 23.971], [-14.461, 1.733, 22.086], [-12.136, 0.386, 20.279], [-16.718, 3.02, 24.008], [-16.713, 5.672, 22.143], [-14.456, 4.392, 20.204], [-12.206, 3.037, 23.998], [-12.165, 5.658, 22.093], [-9.893, 4.326, 20.199], [-14.414, 6.967, 24.022], [-14.448, 9.594, 22.139], [-12.174, 8.292, 20.226], [-7.598, 3.074, 24.015], [-7.63, 5.67, 22.077], [-5.343, 4.33, 20.23], [-9.889, 6.955, 24.0], [-9.898, 9.603, 22.138], [-7.656, 8.321, 20.204], [-12.184, 10.925, 24.025], [-12.16, 13.568, 22.16], [-9.885, 12.246, 20.296], [-0.02, 0.017, 16.533], [-1.025, 6.029, 16.736], [-2.28, 2.695, 16.715], [-3.434, -0.725, 16.602], [-4.512, -3.971, 16.508], [-3.271, 8.542, 16.64], [-4.467, 5.256, 16.68], [-5.68, 1.971, 16.951], [-6.774, -1.212, 16.85], [-7.951, -4.449, 16.724], [-8.009, 4.592, 16.627], [-9.004, 1.359, 16.84], [-2.2, 0.781, 15.092], [-2.826, 6.483, 15.027], [-4.366, 3.112, 15.13], [-5.455, 0.166, 15.066], [-6.463, -2.924, 15.044], [-2.79, -2.85, 15.002], [-6.363, 5.596, 15.084], [-7.428, 2.467, 15.073], [-8.504, -0.463, 15.021], [-0.816, 4.136, 15.07], [-7.77, -6.286, 15.078], [-1.53, 9.803, 15.022], [-1.431, -1.268, 13.555], [-2.691, 4.545, 13.424], [-3.867, 1.32, 13.31], [-4.84, -1.905, 13.478], [-6.033, -5.19, 13.583], [-4.871, 7.118, 13.402], [-6.07, 3.862, 13.307], [-7.177, 0.687, 13.205], [-8.341, -2.56, 13.412], [-0.462, 2.043, 13.446], [-9.397, 3.394, 13.497], [-1.428, 7.89, 13.382], [0.0, 0.0, 10.324], [-1.139, 5.918, 10.324], [-2.278, 2.63, 10.324], [-3.417, -0.658, 10.324], [-4.556, -3.945, 10.324], [-3.417, 8.548, 10.324], [-4.556, 5.26, 10.324], [-5.695, 1.973, 10.324], [-6.834, -1.315, 10.324], [-7.972, -4.603, 10.324], [-7.972, 4.603, 10.324], [-9.112, 1.315, 10.324], [-1.898, 0.658, 8.693], [-3.037, 6.576, 8.693], [-4.176, 3.288, 8.693], [-5.315, 0.0, 8.693], [-6.454, -3.288, 8.693], [-3.037, -2.63, 8.693], [-6.454, 5.918, 8.693], [-7.593, 2.63, 8.693], [-8.732, -0.658, 8.693], [-0.759, 3.945, 8.693], [-7.593, -6.576, 8.693], [-1.898, 9.863, 8.693], [-1.519, -1.315, 7.053], [-2.658, 4.603, 7.053], [-3.796, 1.315, 7.053], [-4.935, -1.973, 7.053], [-6.074, -5.26, 7.053], [-4.935, 7.233, 7.053], [-6.074, 3.945, 7.053], [-7.213, 0.658, 7.053], [-8.352, -2.63, 7.053], [-0.38, 1.973, 7.053], [-9.491, 3.288, 7.053], [-1.519, 7.891, 7.053]]}}], "notes_on_the_results": {"notes": ["the contact's top layer has distorted, by up to 0.35 Å, as in a charge density wave that fits this cell or by the sheet's pull, while the slab's bottom was held flat, so the barriers include any change that this makes in the contact"]}, "run_times": ["starting structure from the learned potential PET-MAD (93 atoms): 87 s on 16 vCPUs (AMD EPYC).", "r²SCAN+rVV10 relaxation in our DFT code (93 atoms): 1,311 s on 16 vCPUs (AMD EPYC).", "r²SCAN+rVV10 single point in our DFT code (93 atoms): 126 s on 60 vCPUs (AMD EPYC).", "r²SCAN+rVV10 single points on the whole and its two parts in our DFT code (93 atoms): 561 s on 16 vCPUs (Intel Xeon).", "single point in r²SCAN+rVV10, in our DFT code (72 atoms): 187 s on 16 vCPUs (Intel Xeon).", "HSE06 run on the free sheet of PbI₂ for its spin–orbit shifts, without the coupling, started from r²SCAN, in our DFT code (3 atoms): 760 s on 16 vCPUs (Intel Xeon).", "HSE06 run on the free sheet of PbI₂ for its spin–orbit shifts, with the coupling, started from r²SCAN, in our DFT code (3 atoms): 3,174 s on 16 vCPUs (Intel Xeon)."]}